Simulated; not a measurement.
{"formula": "AuSb2P", "space_group": "Pmm2", "property": "Mössbauer parameters", "of": {"nucleus": "197Au"}, "method": {"name": "r²SCAN", "program": "dft", "known_error": "Those of linear gold(I) were 11 to 38% too small, and those of square-planar gold(III) up to 1.9 mm/s off, most of all where the measured one is near zero."}, "notes": ["Spin–orbit coupling is left out, which can move the gradients at and beside Au and Sb. In our tests it moved some heavy elements' by next to nothing, and Bi's in Bi₂Se₃ by over half.", "The line was fitted to shifts from −1.47 to +2.45 mm/s, so one outside that range may be further off."], "structure": {"cell": {"a": 3.83, "b": 5.61, "c": 4.29}, "sites": [["Au", "1a", 0, 0, 0], ["Sb", "1b", 0, 0.5, 0.0492], ["Sb", "1c", 0.5, 0, 0.5033], ["P", "1d", 0.5, 0.5, 0.4516]], "relaxed_in": "r²SCAN", "starting_structure": "a calculated one from the Alexandria database"}, "values": {"sites": {"Au": {"isomer_shift_mm_per_s": null, "quadrupole_splitting_mm_per_s": 1.02, "Vzz_1e21_V_per_m2": 9.57, "asymmetry": 0.05, "Vzz_axis": "along a"}}}, "ground_state": {"method": "r²SCAN", "program": "dft", "energy_above_hull_meV_per_atom": 101, "magnetic_order": "none"}, "notes_on_the_results": {"notes": ["The parameters are for atoms at rest. Velocities are for the γ ray of 77.3 keV. The splitting has the sign of eQVzz, for the ground level's tabulated quadrupole moment Q of +547 mb (Stone, IAEA, INDC(NDS)-0833, 2021).", "At Au the isomer shift comes out as +3.11 mm/s.", "By Löwdin's projections in the DFT code, Au's d orbitals hold 9.62 electrons, and dxy + dx²−y² − (dxz + dyz)/2 − dz² is −0.03, with z along the axis of Vzz. These counts move charge from anions to cations, so they compare only between sites with like neighbours, and to about 0.03 electron. A positive imbalance makes Vzz more positive, but uneven p orbitals, which aren't counted, often outweigh it.", "The isomer shift is against a source in Pt, from the density at the nucleus by a straight line that is fitted to the measured shifts of 12 sites. It misses those by nearly a fifth of their range, so the shift isn't given as a value."]}, "run_times": {"this_property": ["r²SCAN single point with electric field gradients (4 atoms, 10,584 k-points): 8.7 min on 4 vCPUs (Intel Xeon).", "r²SCAN single point with electric field gradients on a coarser k-mesh as a check (4 atoms, 4,200 k-points): 3.6 min on 4 vCPUs (Intel Xeon).", "r²SCAN single point (4 atoms, 2,288 k-points): 42 s on 4 vCPUs (AMD EPYC).", "Together these used 52 vCPU-minutes."]}}